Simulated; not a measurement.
{"formula": "Li4GaRhO6", "space_group": "C2", "property": "relaxed structure and formation energy", "method": {"name": "r²SCAN", "program": "dft", "known_error": "On oxides and halides in our tests, it missed measured formation enthalpies by 0.07 eV per atom and volumes by 1% on average. Its competing phases and elements may have used any of our builds. Put on one zero, their energies agreed within 0.13 meV per atom in nine of ten, but about one magnetic run in fifty ended in another state."}, "notes": ["A learned potential took the relaxation's first steps, and DFT finished it. No distortion of lower symmetry was looked for, except any that an order of spins or orbitals brings, so the crystal may be unstable against one.", "The hull is built from a list of measured and predicted phases of these elements, in the same method. Most of those were relaxed by a learned potential and then loosely by DFT, which in a few left the potential's cell as it was.", "In our tests the cohesive energies of 22 transition metals missed by 0.4 eV per atom on average, and a compound carries its elements' errors in proportion.", "A label such as Li1 counts that element's sites, in the structure's order.", "The formation energy is relative to bcc Li, α-Ga, fcc Rh and O₂ molecules.", "Our list of phases has no other structure of this formula, so none was compared.", "Without a U, r²SCAN can turn an insulating oxide or halide with moments into a metal.", "The calculation leaves out spin–orbit coupling, which is strong on Rh, and can change or remove the moments, and with them the order and any gap.", "r²SCAN can give a metal moments that are too large, or that the real one lacks, and can choose the wrong order."], "caution": "Some of these results are doubtful; see the notes after them.", "values": {"formation_energy_eV_per_atom": -1.791, "energy_above_hull_meV_per_atom": 23, "cohesive_energy_eV_per_atom": 4.43, "band_gap_eV": 0.0, "states_at_fermi_level_per_eV_per_atom": 0.23, "unenhanced_sommerfeld_coefficient_mJ_per_K2_per_mol_of_atoms": 0.55, "density_g_per_cm3": 4.67, "volume_Å3_per_atom": 8.78, "magnetic_order": "ferromagnetic", "kind_of_order_is_decided_in_this_method": false, "net_moment_μB_per_formula_unit": 2.0, "dimensions_of_bonding": 3, "is_polar": true, "nearest_neighbours_Å": {"Rh–O": 1.95, "Ga–O": 1.98, "Li–O": 2.04}, "neighbours": {"Li1, Li2, Li3 and Li4": "6 O at 2.04 to 2.21 Å [LiO₆ octahedron, angles 84 to 98°]", "Ga": "6 O (4 at 1.98 and 2 at 1.99 Å) [GaO₆ octahedron, angles 84 to 92°]", "Rh": "6 O (2 at 1.95 and 4 at 1.97 Å) [RhO₆ octahedron, angles 85 to 92°]", "O1, O2 and O3": "1 Rh at 1.95 to 1.97 Å, 1 Ga at 1.98 to 1.99 Å and 4 Li at 2.04 to 2.21 Å"}, "shortest_distances_of_other_pairs_Å": {"Li–Li": 2.8, "Li–Rh": 2.89, "Li–Ga": 2.91, "Ga–Rh": 2.92}, "lowest_mixture_of_other_formulas": [{"formula": "Li3RhO4", "space_group": "C2/m", "share_of_atoms": 0.667, "formation_energy_eV_per_atom": -1.613, "structure_is_from": "OQMD"}, {"formula": "LiGaO2", "space_group": "Pna2_1", "share_of_atoms": 0.333, "formation_energy_eV_per_atom": -2.217, "structure_is_from": "the Materials Project"}], "energy_above_that_mixture_meV_per_atom": 23}, "structure": {"cell": {"a": 5.064, "b": 8.75, "c": 5.052, "beta": 109.75}, "sites": [["Li", "2a", 0, 0, 0], ["Li", "2a", 0, 0.3202, 0], ["Li", "2a", 0, 0.6677, 0], ["Li", "2b", 0, 0.1621, 0.5], ["Ga", "2b", 0, 0.495, 0.5], ["Rh", "2b", 0, 0.8292, 0.5], ["O", "4c", 0.2254, 0.6628, 0.7327], ["O", "4c", 0.245, 0.8367, 0.2702], ["O", "4c", 0.2494, 0.4841, 0.2692]], "relaxed_in": "r²SCAN", "before_relaxation": {"source": "a calculated one from the Open Quantum Materials Database", "space_group": "C2", "cell": {"a": 5.087, "b": 8.797, "c": 5.067, "beta": 109.82}, "sites": [["Li", "2a", 0, 0, 0], ["Li", "2a", 0, 0.3201, 0], ["Li", "2a", 0, 0.6629, 0], ["Li", "2b", 0, 0.1608, 0.5], ["Ga", "2b", 0, 0.4943, 0.5], ["Rh", "2b", 0, 0.828, 0.5], ["O", "4c", 0.2293, 0.6615, 0.7353], ["O", "4c", 0.2456, 0.835, 0.2677], ["O", "4c", 0.2482, 0.4854, 0.2664]]}}, "notes_on_the_results": {"notes": ["The states at the Fermi level are averaged over about 0.1 eV. Its bands overlap so little that this average may be what gives it most of them, so they and the Sommerfeld coefficient are only rough.", "Through their 6 O, Li1 to Li3 each share edges with 8 Li, 2 Ga and 2 Rh, and corners with 2 Li (Li–O–Li 173 to 174°), 2 Ga and 2 Rh. Through its 6 O, Li4 shares edges with 6 Li, 3 Ga and 3 Rh, and corners with 6 Li (Li–O–Li 173 to 174°). Through its 6 O, Ga shares edges with 9 Li and 3 Rh, and corners with 6 Li. Through its 6 O, Rh shares edges with 9 Li and 3 Ga, and corners with 6 Li.", "The magnetic order is undecided, since the lowest states are too close to rank with confidence.", "It has no gap, as the valence and conduction bands overlap, by at least 0.20 eV."]}, "run_times": {"relaxation_and_ground_state": ["The learned potential PET-MAD, first guess at the structure, which DFT may not use (12 atoms): 18 s on 4 vCPUs (AMD EPYC).", "r²SCAN single point, 5 runs (12 atoms): from 8 s (100 k-points, spin-polarised) to 23 s (192 k-points, spin-polarised, light settings) on 4 vCPUs (AMD EPYC), summing to 66 s.", "r²SCAN single point, 11 runs (spin-polarised): from 11 s (24 atoms, 96 k-points, light settings) to 1.9 min (24 atoms, 500 k-points) on 16 vCPUs (Intel Xeon), summing to 7.2 min.", "r²SCAN relaxation, 3 runs (spin-polarised): from 57 s (12 atoms, 360 k-points, 8 steps) to 2.7 min (24 atoms, 210 k-points, 8 steps) on 16 vCPUs (Intel Xeon), summing to 5.5 min.", "r²SCAN single point with band energies, 5 runs (12 atoms, 10×10×10 k-mesh, spin-polarised): from 24 s (bands at 57 k-points) to 50 s (bands at 631 k-points) on 16 vCPUs (Intel Xeon), summing to 3.0 min.", "Together these used 4.3 vCPU-hours."]}}